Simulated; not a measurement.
{"formula": "Ca4Al2Si2O11", "space_group": "C2", "property": "point defect", "of": {"defect": "Ti on Al's site"}, "method": {"name": "r²SCAN supercell at one k-point, searched from several starting structures in PBEsol, relaxed in VASP, given its energies by single points in our DFT code, corrected for its size, and set against HSE06's band edges", "program": "VASP 6.6.1 for the supercells' structures, with our DFT code for their energies, our DFT code for the band edges and the permittivity, and pydefect 0.10.1 for the correction", "known_error": "Twenty-nine levels of Ti to Cu, nearly all in tetrahedral semiconductors, were 0.2 eV from measured ones on average, but both in gaps of over 3.5 eV were 0.8 too high; formation energies were 0.5 eV off for Schottky and Frenkel pairs, nearly all in halides, and a like calculation of neutral oxygen vacancies was 0.8 eV off. All those tests but the oxygen vacancies' had VASP's energies for the supercells, and not our DFT code's. The cells weren't relaxed again in our DFT code, which would usually change the energies only slightly. A capture's relaxation and emission peak are more sensitive to that."}, "notes": ["Charges from +1 to −3 were calculated, in a supercell of 76 atoms whose images lie 10.4 Å apart. There, at one mean-value k-point, away from Γ, VASP relaxed 23 defect structures with PBEsol, and then, with r²SCAN, the best at each charge that the defect held. A relaxation stops, often at its first step in the second functional, once it is predicted to gain under 4 meV more in the first or 8 meV in the second, and that gain is counted. One that runs out of steps may have up to 50 meV left. The size correction (after Kumagai and Oba) uses a static permittivity of 11.6 to 19.1 by axis.", "Where Ti has a partly filled d or f shell, its levels are less sure, since r²SCAN misplaces such a shell.", "The remaining notes are on the crystal's structure and ground state.", "The gap in r²SCAN is typically 20 to 30% too narrow, by our tests."], "caution": "Some of these results are doubtful; see the notes after them.", "values": {"host_band_gap_eV": 6.57, "stable_charges": [1, 0, -1, -2, -3], "transition_levels": [{"charges": "+1/0", "above_valence_band_eV": 4.26, "below_conduction_band_eV": 2.31}, {"charges": "0/-1", "above_valence_band_eV": 5.56, "below_conduction_band_eV": 1.01}, {"charges": "-1/-2", "above_valence_band_eV": 6.12, "below_conduction_band_eV": 0.45}, {"charges": "-2/-3", "above_valence_band_eV": 6.17, "below_conduction_band_eV": 0.4}], "formation_energy_with_fermi_level_at_valence_band_top_eV": {"+1": -3.51, "0": 0.75, "-1": 6.31, "-2": 12.43, "-3": 18.6}, "formation_energy_with_fermi_level_in_mid_gap_eV": -0.22, "growth_for_these_energies": {"favours_the_defect": "most", "chemical_potentials_from_elements_at_0_K_eV": {"Ti": -1.14, "Al": -1.27}, "in_equilibrium_with": ["the phases into which the crystal would decompose, in its place", "solid Ca₂SiO₄ from the Materials Project", "solid Ca₂Al₂SiO₇ from the Materials Project", "solid CaTiO₃ from the Materials Project", "solid Ti₅Si₃O (structure by analogy)", "solid Ca₃Al₂Si₃O₁₂ from the Materials Project"]}, "unpaired_electrons": {"+1": 0, "0": 1, "-1": 2, "-2": 1, "-3": 2}, "capture_of_a_carrier": {"charge_before": 0, "captures": "hole", "zero_phonon_line_eV": 4.26, "relaxation_energy_eV": 1.26, "mean_phonon_energy_meV": 86, "huang_rhys_factor": null, "classical_barrier_to_nonradiative_capture_eV": null, "emission_peak_if_radiative_eV": 3.0, "emission_width_at_300_K_eV": 0.8}}, "structure": {"cell": {"a": 9.146, "b": 5.206, "c": 9.125, "beta": 109.52}, "sites": [["Ca", "2a", 0, 0, 0], ["Ca", "2b", 0, 0.5685, 0.5], ["Ca", "4c", 0.2382, 0.5061, 0.2215], ["Al", "4c", 0.1277, 0.507, 0.8793], ["Si", "4c", 0.1095, 0.0157, 0.3389], ["O", "2a", 0, 0.5334, 0], ["O", "4c", 0.0163, 0.7931, 0.7535], ["O", "4c", 0.0203, 0.2893, 0.2812], ["O", "4c", 0.1662, 0.9541, 0.5193], ["O", "4c", 0.2249, 0.2251, 0.9906], ["O", "4c", 0.2483, 0.9957, 0.2622]], "relaxed_in": "r²SCAN", "starting_structure": "a calculated one from the Materials Cloud three-dimensional crystals database, as copied in the data set Massive Atomic Diversity"}, "ground_state": {"method": "r²SCAN", "program": "our DFT code", "energy_above_hull_meV_per_atom": 34, "magnetic_order": "none"}, "notes_on_the_results": {"notes": ["Aligned by the mean electrostatic potential, HSE06's valence-band top lies 0.82 eV below r²SCAN's, and its conduction-band bottom 0.19 eV above r²SCAN's, whose gap is 5.56 eV with the supercell's settings. Unless it is said below, a deep level stays put while those edges move, so its depth changes by that edge's shift.", "The formation energies and levels are from single points in our DFT code with r²SCAN, at the same k-point, on the structures that VASP relaxed: the perfect cell's and the defect's at charges of +1, 0, −1, −2 and −3. The elements' energies are our DFT code's too, as the chemical potentials are. The structures, the spins, the orbitals that decide which states count and the relaxation that follows a capture are VASP's. So are r²SCAN's own gap and band edges above, and the energy by which the perfect crystal traps a carrier, which therefore compares only roughly with the energies here.", "At a charge of +1, it has 6 O at 1.83 to 2.06 Å, where Al had 6 O at 1.84 to 1.98 Å. At a charge of 0, with one unpaired electron and 90% of the atoms' spin on one Ti, it has 6 O at 1.89 to 2.10 Å, where Al had 6 O at 1.84 to 1.98 Å. At a charge of −1, with two unpaired electrons and 89% of the atoms' spin on one Ti, it has 6 O at 2.02 to 2.12 Å, where Al had 6 O at 1.84 to 1.98 Å. At a charge of −2, with one unpaired electron and 87% of the atoms' spin on one Ti, it has 6 O at 1.99 to 2.23 Å, where Al had 6 O at 1.84 to 1.98 Å, and lies 0.4 Å off the site, and one O atom has moved 1.2 Å off its site. At a charge of −3, with two unpaired electrons and 85% of the atoms' spin on one Ti, it has 6 O at 2.08 to 2.25 Å, where Al had 6 O at 1.84 to 1.98 Å, and lies 0.4 Å off the site, and one O atom has moved 1.3 Å off its site.", "These energies put the crystal 34 meV per atom above its competing phases of other formulas, so it is taken as level with them, which narrows the chemical potentials' range or fixes them.", "At a charge of 0 the defect can capture a hole from the valence-band top, which frees 4.26 eV. The atoms then move, by 1.8 amu^½ Å in mass-weighted distance, and give 1.26 eV to phonons, so the emission peaks at 3.00 eV. Of that relaxation, 0.51 eV is the correction for the cell's size, mostly for the ions' polarisation beyond it. The motion and its forces are only those within the cell. By the forces that set off that motion, the phonons' mean energy is 86 meV. That makes the band 0.77 eV wide at half its height in the cold, and 0.80 eV at 300 K. The classical barrier to capture and the Huang–Rhys factor are too sensitive to the small forces that were left on the initial structure to be given. Any error in HSE06's gap passes into these energies. Stiff modes rule the phonons' mean energy, so a Huang–Rhys factor made from it would be a lower bound. This isn't the light of a transition within Ti's own d or f shells, which wasn't calculated. The hole is taken from its band's edge, though by this method it first traps itself in this crystal, by 0.83 eV, which would lower the zero-phonon line by as much. In our tests in GaN, this method's emission peaks were 0.15 to 0.9 eV too low.", "O₂ is taken as no richer than at 1000 K and 1 bar, and all else is at 0 K. With the Fermi level less than 3.51 eV above the valence-band top, or less than 0.37 eV below the conduction-band bottom, its energy is below zero, so it would form until it had pushed the Fermi level back.", "By this method, the last electron at a charge of −2 and −3 is bound hardly more deeply, if at all, than one that traps itself in the perfect crystal, which gains 0.67 eV with its self-interaction avoided. So it may belong or pass to the host, and those charges may not be stable. The charge −2 is stable by only 0.02 eV, which is within this method's error, so it may not be stable at all. Each charge's spin was chosen at a k-point that splits degenerate levels, and in PBEsol unless another came close there, so a higher one may be the true one. Only the nearest neighbours are listed, so longer bonds may be left out. HSE06 often makes so wide a gap too narrow, by a few tenths of an eV or, in the widest, by over 2 eV, so levels may lie further from one edge or both than is given, and one just inside the true gap may be missed. The edges' error also passes into the formation energies of charged states, and of those with a shallow or localised carrier."]}, "run_times": {"this_property": ["Our DFT code, r²SCAN single point (19 atoms, 64 k-points): 16 s on 4 vCPUs (AMD EPYC).", "Our DFT code, HSE06 single point with band energies (19 atoms, 24 k-points, bands at 1 k-point): 52 s on 16 vCPUs (AMD EPYC).", "Our DFT code, r²SCAN single point with band energies (19 atoms, 98 k-points, bands at 4 k-points): 20 s on 4 vCPUs (AMD EPYC).", "Our DFT code, r²SCAN DFPT Γ-point phonons, permittivity and Born charges with their ground state (19 atoms, 64 k-points, further k-points of its own for the field's response): 36 s on 16 vCPUs (AMD EPYC).", "pydefect, finite-size charge corrections, 26 runs: 2 to 5 s each on 4 vCPUs, summing to 75 s.", "Our DFT code, r²SCAN single point, 6 runs (76 atoms, 1 k-point): from 20 s to 62 s (spin-polarised, charged cell) on 4 vCPUs (Intel Xeon), summing to 3.9 min.", "Its runs, timed or not, include those on the perfect crystal, and any on an element, but not those behind its hull of competing phases."]}}